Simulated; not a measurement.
{"formula": "Ca3Fe3SbSi2O14", "space_group": "P321", "property": "phonon spectrum", "method": {"name": "harmonic phonons by finite displacements in r²SCAN+U", "program": "Our DFT code for the forces and phonopy 4.13 for the dynamical matrices, with our own scripts for the force constants, their interpolation and the sums", "known_error": "In our tests of r²SCAN, 11 of 136 crystals with a measured structure had an imaginary mode, and in 7 crystals whose lowest mode was at 20i to 73i cm⁻¹, VASP's lay within 9 cm⁻¹ of it. Those tests had phonopy's usual interpolation, and not this one, which hasn't been tested against measurement. It's least sure for the softest sound waves, which it can make too stiff or too soft, above all in layers, chains or molecules."}, "notes": ["The force constants are from frozen waves at 6 distinct wavevectors, on a superlattice that is at least 10 Å across. One 10.5 Å across wasn't run, since it might have passed our limits on one calculation's memory, time or number of runs.", "Its magnetic state has less symmetry than its space group, as has any distortion that comes with it, which can split modes, and where it makes two kinds of one named point, the softer is listed.", "The LO–TO splitting is from Born charges and ε∞ found by perturbation theory in our DFT code with PBEsol+U, on the crystal as relaxed in PBEsol+U, with a U of 3.5 eV on Fe, so the longitudinal modes and the highest frequency are less sure than the rest.", "The optical frequencies at Γ are without the shift of the longitudinal modes.", "The zone's boundary is listed only where a wave doubles the cell.", "The forces are those of its calculated ferrimagnetic order at 0 K.", "A negative frequency is an imaginary one.", "The values leave out spin–orbit coupling.", "The remaining notes are on the crystal's structure and ground state.", "In our tests on oxides, the gap in r²SCAN with a U missed measured ones by 0.5 eV on average, and was about as often too wide as too narrow.", "r²SCAN+U can choose the wrong magnetic order, or give one to a crystal that really has none."], "caution": "Some of these results are doubtful; see the notes after them.", "structure": {"cell": {"a": 8.125, "c": 5.078}, "sites": [["Ca", "3e", 0.4268, 0, 0], ["Fe", "3f", 0.7499, 0, 0.5], ["Sb", "1a", 0, 0, 0], ["Si", "2d", "1/3", "2/3", 0.4467], ["O", "2d", "1/3", "2/3", 0.762], ["O", "6g", 0.0784, 0.2227, 0.7673], ["O", "6g", 0.1548, 0.6766, 0.3099]], "relaxed_in": "r²SCAN+U (U = 2.5 eV on Fe)", "starting_structure": "a calculated one from the Materials Cloud three-dimensional crystals database, as copied in the data set Massive Atomic Diversity"}, "values": {"has_imaginary_modes": true, "most_imaginary_frequency_cm-1": -38, "most_imaginary_at": "A", "highest_frequency_cm-1": 1019, "optical_frequencies_at_gamma_cm-1": [-15, 24, 25, 75, 86, 87, 128, 129, 130, 153, 153, 155, 156, 157, 187, 191, 211, 211, 220, 224, 224, 245, 245, 251, 256, 269, 270, 296, 296, 300, 306, 306, 328, 328, 335, 355, 437, 437, 448, 449, 488, 490, 534, 534, 537, 553, 553, 562, 592, 592, 605, 610, 612, 626, 628, 695, 696, 734, 849, 849, 870, 873, 904, 905, 981, 983], "highest_longitudinal_frequency_at_gamma_cm-1": 1010, "frequencies_at_zone_boundary_cm-1": {"A": [-38, -38, 85, 86, 86, 87, 94, 95, 98, 102, 144, 148, 148, 160, 161, 162, 178, 189, 189, 202, 202, 202, 207, 220, 220, 236, 245, 252, 252, 260, 287, 288, 289, 289, 326, 326, 352, 353, 389, 441, 441, 462, 462, 501, 501, 538, 540, 540, 549, 562, 562, 571, 571, 589, 602, 603, 620, 699, 701, 701, 761, 852, 853, 873, 878, 895, 896, 997, 1019], "M": [-33, 28, 45, 56, 68, 72, 80, 95, 105, 118, 124, 135, 135, 149, 157, 163, 183, 186, 191, 203, 205, 214, 223, 228, 242, 250, 260, 267, 270, 281, 284, 294, 302, 311, 311, 316, 334, 337, 350, 439, 448, 449, 466, 486, 488, 538, 546, 548, 556, 567, 577, 578, 594, 605, 608, 611, 625, 656, 696, 700, 734, 848, 871, 872, 883, 901, 949, 982, 982], "L": [-33, 46, 59, 77, 78, 100, 100, 108, 118, 132, 135, 142, 144, 147, 158, 164, 172, 183, 184, 191, 193, 204, 210, 213, 230, 233, 243, 260, 265, 272, 272, 286, 298, 303, 314, 329, 349, 354, 377, 445, 454, 455, 460, 502, 509, 532, 536, 544, 553, 561, 562, 569, 569, 593, 596, 616, 618, 662, 705, 710, 758, 853, 869, 873, 878, 890, 907, 1001, 1008]}, "dispersion_cm-1": {"(ζ, 0, 0)": {"ζ = 0": [-15, 0, 0, 0, 24, 75, 79, 86, 94, 128, 130, 131, 153, 155, 155, 157, 157, 187, 191, 211, 211, 220, 224, 238, 245, 251, 256, 259, 270, 277, 296, 297, 300, 306, 309, 328, 335, 336, 355, 437, 449, 449, 461, 488, 490, 534, 537, 553, 553, 560, 562, 592, 598, 605, 610, 612, 627, 658, 695, 697, 734, 849, 870, 873, 876, 905, 944, 981, 983], "ζ = 1/4*": [-30, 22, 26, 49, 55, 67, 81, 86, 108, 119, 125, 133, 138, 142, 162, 172, 174, 181, 189, 208, 211, 216, 224, 232, 245, 248, 254, 263, 272, 277, 290, 294, 305, 309, 313, 325, 329, 338, 352, 438, 447, 449, 464, 487, 489, 536, 541, 552, 554, 565, 567, 588, 596, 604, 610, 611, 627, 656, 696, 698, 734, 848, 870, 873, 879, 904, 946, 982, 983], "ζ = 1/2": [-33, 29, 44, 57, 68, 72, 79, 96, 105, 117, 124, 135, 135, 149, 157, 163, 183, 186, 191, 203, 205, 214, 223, 228, 242, 250, 261, 267, 269, 281, 284, 294, 301, 311, 312, 316, 334, 337, 350, 439, 447, 449, 466, 485, 489, 538, 547, 548, 556, 567, 577, 578, 593, 605, 608, 611, 627, 654, 697, 699, 734, 848, 871, 872, 882, 902, 949, 982, 982]}, "(ζ, ζ, 0)": {"ζ = 0": [-15, 0, 0, 0, 24, 75, 79, 86, 94, 128, 130, 131, 153, 155, 155, 157, 157, 187, 191, 211, 211, 220, 224, 238, 245, 251, 256, 259, 269, 277, 297, 297, 300, 306, 309, 328, 335, 336, 355, 437, 449, 449, 461, 488, 490, 534, 537, 553, 553, 560, 562, 592, 598, 605, 610, 612, 628, 657, 695, 697, 734, 849, 870, 873, 876, 905, 944, 981, 983], "ζ = 1/3*": [-29, 30, 30, 48, 77, 78, 88, 102, 102, 125, 125, 134, 143, 143, 143, 161, 184, 184, 187, 203, 203, 220, 223, 223, 256, 259, 259, 267, 267, 286, 287, 287, 290, 306, 306, 332, 332, 332, 351, 441, 448, 448, 466, 486, 488, 539, 548, 548, 555, 565, 578, 578, 595, 607, 607, 611, 638, 640, 698, 699, 734, 846, 871, 871, 895, 896, 945, 982, 982], "ζ = 1/2": [-33, 28, 45, 56, 68, 72, 80, 95, 105, 118, 124, 135, 135, 149, 157, 163, 183, 186, 191, 203, 205, 214, 223, 228, 242, 250, 260, 267, 270, 281, 284, 294, 302, 311, 311, 316, 334, 337, 350, 439, 448, 449, 466, 486, 488, 538, 546, 548, 556, 567, 577, 578, 594, 605, 608, 611, 625, 656, 696, 700, 734, 848, 871, 872, 883, 901, 949, 982, 982]}, "(0, 0, ζ)": {"ζ = 0": [0, 0, 0, 24, 25, 57, 82, 86, 87, 128, 129, 142, 153, 153, 155, 156, 157, 187, 192, 211, 211, 220, 224, 224, 245, 245, 256, 256, 269, 270, 296, 297, 306, 306, 308, 328, 328, 355, 375, 437, 437, 449, 449, 488, 490, 534, 534, 544, 553, 553, 562, 591, 592, 607, 612, 626, 628, 695, 696, 707, 734, 849, 849, 873, 873, 904, 905, 983, 1010], "ζ = 1/4*": [-38, 20, 52, 61, 74, 82, 92, 98, 109, 121, 126, 145, 146, 151, 153, 163, 173, 181, 193, 202, 205, 215, 216, 217, 225, 237, 245, 247, 266, 270, 280, 291, 302, 323, 324, 326, 341, 342, 385, 436, 443, 455, 455, 484, 511, 524, 540, 542, 556, 556, 557, 583, 595, 595, 597, 619, 622, 694, 701, 703, 750, 850, 851, 872, 877, 899, 901, 990, 1014], "ζ = 3/8*": [-44, -8, 68, 77, 79, 89, 97, 103, 104, 105, 144, 145, 151, 153, 161, 170, 174, 183, 190, 196, 203, 204, 217, 221, 222, 223, 239, 242, 262, 274, 284, 291, 293, 297, 325, 327, 349, 350, 388, 438, 443, 460, 460, 491, 510, 530, 539, 543, 551, 560, 560, 575, 581, 591, 597, 611, 620, 697, 701, 703, 758, 852, 852, 873, 878, 896, 897, 995, 1017], "ζ = 1/2": [-38, -38, 85, 86, 86, 87, 94, 95, 98, 102, 144, 148, 148, 160, 161, 162, 178, 189, 189, 202, 202, 202, 207, 220, 220, 236, 245, 252, 252, 260, 287, 288, 289, 289, 326, 326, 352, 353, 389, 441, 441, 462, 462, 501, 501, 538, 540, 540, 549, 562, 562, 571, 571, 589, 602, 603, 620, 699, 701, 701, 761, 852, 853, 873, 878, 895, 896, 997, 1019]}}, "density_of_states": {"bin_width_cm-1": 100, "percent_of_modes": [9, 18, 18, 9, 8, 14, 7, 3, 7, 4, 1], "percent_imaginary": 1.2}, "mean_frequency_cm-1": null, "zero_point_energy_meV_per_atom": null, "vibrational_entropy_J_per_K_mol_atoms": null, "isochoric_heat_capacity_J_per_K_mol_atoms": null}, "ground_state": {"method": "r²SCAN+U", "program": "our DFT code", "energy_above_hull_meV_per_atom": 42, "magnetic_order": "ferrimagnetic", "kind_of_order_is_decided_in_this_method": false}, "notes_on_the_results": {"notes": ["For the interpolation, each force constant, apart from the dipoles' part, which is summed by Ewald's method, is shared among its pair's periodic images, with weights that fall as the seventh power of their distance, and the shares are then adjusted to meet Born and Huang's conditions of rotational invariance and zero stress. That leaves the modes at the superlattice's own wavevectors as they were calculated.", "There are imaginary modes at 6 of the 6 wavevectors that were calculated. The lowest calculated mode is 38i cm⁻¹ at A. It has 68% of its kinetic energy on Ca and 19% on O, and moves the atoms mostly perpendicular to c. Ca moves furthest. So the crystal would distort at 0 K, unless zero-point motion prevents it. Heat can make such a structure stable, which harmonic phonons can't show.", "The sums over the modes don't count as values, since they need every mode to be real. With every imaginary mode, which is 1.2% of all, taken as a real one of the same size, the sums over the zone give a mean frequency of 397 cm⁻¹, a zero-point energy of 73.9 meV per atom, and at 298 K an entropy of 20.2 and a heat capacity of 18.0 J/(K·mol of atoms). The lowest gap in the spectrum runs from 389 to 435 cm⁻¹.", "The dispersion's lines are in the reciprocal axes of the conventional cell, and run from Γ up to the wave that doubles the primitive cell. A point with * is interpolated, which is least sure for the lowest branches, and can make a real mode imaginary, or an imaginary one real. At ζ = 0 the longitudinal modes have their shift for that direction. A mode with * that lies below the lowest calculated one may be the interpolation's own error. The moments make some equivalent directions unlike. Each line is only one of those, and its indices don't say which.", "The remaining notes are on the crystal's structure and ground state.", "The magnetic order is undecided, since most of the net moment is that of Fe spins, alone or in chains or layers, on which the other spins' couplings largely cancel, and no order was obtained that differs only in that these alternate.", "A non-collinear magnetic order, of which none was calculated, is likely to be lower."]}, "run_times": {"this_property": ["Our DFT code, r²SCAN+U single point, 317 runs (spin-polarised): from 19 s (23 atoms, 64 k-points) to 2.0 min (46 atoms, 32 k-points) on 16 vCPUs, summing to 4.7 h.", "Our DFT code, PBEsol+U single point (23 atoms, 36 k-points, spin-polarised): 21 s on 4 vCPUs (AMD EPYC).", "Our DFT code, PBEsol+U single point (23 atoms, 144 k-points, spin-polarised): 21 s on 16 vCPUs (AMD EPYC).", "Our DFT code, PBEsol+U relaxation (23 atoms, 36 k-points, spin-polarised, 6 steps): 19 s on 16 vCPUs (AMD EPYC).", "Our DFT code, PBEsol+U single point with band energies, 3 runs (23 atoms, 144 k-points, spin-polarised): from 36 s (bands at 15 k-points) to 56 s (bands at 88 k-points) on 16 vCPUs (AMD EPYC), summing to 2.4 min.", "Our DFT code, PBEsol+U DFPT permittivity and Born charges with their ground state (23 atoms, 48 k-points, 360-point k-mesh for the field's response in a reduced basis, spin-polarised): 8.1 min on 32 vCPUs (AMD EPYC).", "phonopy, phonon spectrum and thermal properties from given force constants (23 atoms): 32 s on 4 vCPUs (Intel Xeon).", "phonopy, phonon spectrum and thermal properties from given force constants (23 atoms): 71 s on 1 vCPU (Intel Xeon).", "phonopy, phonon density of states from given force constants (23 atoms): 25 s on 1 vCPU (Intel Xeon).", "phonopy, phonon dispersion from given force constants (23 atoms): 1 s on 1 vCPU (Intel Xeon).", "Together these used 81 vCPU-hours."]}}